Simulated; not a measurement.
{"title": "Selective deposition: binding and first reactions of Mo(PhEt)₂ [bis(ethylbenzene)molybdenum] on amorphous HfO₂ with 6.7 OH per nm²", "notation": "A star marks what is bound to the surface. ·H marks a molecule or ligand that has taken up a hydrogen. PhEt is ethylbenzene.", "series": [{"series": "Selective deposition: Mo(PhEt)₂ [bis(ethylbenzene)molybdenum] on each surface", "what_changes": "the surface"}, {"series": "Selective deposition: each precursor on amorphous HfO₂ with 6.7 OH per nm²", "what_changes": "the precursor"}], "method": {"slab": "The slab was cut from a glass that the learned potential PET-MAD-S 1.6 quenched from the melt, and that r²SCAN+rVV10 relaxed to zero stress. Its lower part is held, and carries three split water molecules. That potential placed the water, and annealed the slab, and r²SCAN+rVV10 then chose among several forms. For this record DFT relaxed all but the 49 held atoms of the slab's 105 (Hf₂₈H₁₄O₆₃), in a periodic cell of 11.05 by 10.82 Å at 92° (1.19 nm²) that is 35 Å high.", "dft": "Plane-wave PAW DFT, with a cutoff of 540 eV (around which the plane waves fade out), the Γ point alone, Gaussian smearing of 0.01 eV and a dipole correction. Each gas is one molecule in a box, at the same cutoff. Structures were converged on r²SCAN+rVV10's own forces, to 0.03 eV/Å unless a doubt says otherwise, by our optimiser, in which a learned potential only chooses the next point. Each energy is then a single point with a search for lower electronic states, magnetic ones included. The values in HSE06-D3(BJ), optB88-vdW, rev-vdW-DF2 and ωB97M-V are such single points on r²SCAN+rVV10's structures, and not those methods' own minima or saddles. ωB97M-V was run only where r²SCAN+rVV10 gives the slab a gap of over 1.2 eV in all the states concerned.", "search_for_poses": "Poses of the whole molecule were proposed by the learned potential PET-MAD-S 1.6.0 and another learned potential, from 240 starts and by brief heating. DFT relaxed 7 of the lowest. The bound state is the lowest that stayed whole, of those and of the reactions' own starts, and a lower one may exist.", "search_for_reactions": "The sorts of reaction were chosen by rule, from the molecule's groups and the face's sites. Each was searched with the potential PET-MAD (PET-MAD-S 1.6, learned from r²SCAN without spin), with D3(BJ) added, from many docked starts at a few sites of each kind and from the lowest poses, by climbing from half-made bonds and by driving them. A second search with a learned potential proposed further paths. DFT followed the likeliest paths of the likeliest sorts, going by their tops and by how firmly their products are held. A product is its own path's, and a lower one may lie at another site. A saddle has a negative curvature in DFT, and was followed down on both sides. No barrier was searched for between the gas, the bound state and a path's own start. A lower path, or another reaction altogether, may exist.", "warnings": "The optimiser's points go through the program's interface for dynamics, which can warn of a trajectory's energy whenever the search jumps to an unrelated structure. A real change of electronic state at a given structure shows against its single point, and is then listed as a doubt.", "states": "All of these are r²SCAN+rVV10's, unless a key names another method. An atom's number is its place in the cell, and a bonded neighbour is any atom within about 1.3 times the sum of the covalent radii, which at a saddle can be a mere contact. Energies count from the surface before the step, with any arriving gas far away. An imaginary wavenumber is from DFT's curvature along a direction that the optimiser's model gave, so its size is a lower limit. A slab's gap and edges are those of the whole thin slab at its k-points, surface states and underside included, so they aren't the material's own. Where a molecule has no bound empty level, its LUMO is a state of its box. The dipole is the whole cell's, and is positive where its positive end is on top. Lists of vibrations hold the other atoms still, and so can give a smaller imaginary one. Positions are those of the molecule and the atoms that hold it, with the vacuum along +z."}, "known_errors": ["This method's transition states missed our check against measurements: r²SCAN+rVV10 put 18 of 19, mostly of small molecules on silicon and metals, lower against the gas than experiments do, and was off by 0.38 eV on average (76% of their mean size, or 3.7 decades in a rate at 250 °C), and rev-vdW-DF2 by 0.30 eV (59%). A second check judged r²SCAN+rVV10's mean errors by pass marks that we fixed beforehand. Its measurements are mostly of small molecules, and its desorptions mostly of weakly bound ones, near 200 K. The 55 free-energy barriers to desorption from metals were 22% off, mostly too high, which passes, but is no better than guessing one value for all (rev-vdW-DF2 was 30% off, mostly too low, and misses). Without Au and Ag r²SCAN+rVV10's error is 32%, which would miss. The 31 on bare oxides and graphite were 18% off, which passes (rev-vdW-DF2 was 29% off, and misses). The 20 prefactors of desorption were 1.5 decades off, mostly too high, which only just passes, but is no better than guessing one value for all. The 16 free-energy barriers to a first reaction on metals were 26% off, mostly too low, which misses (rev-vdW-DF2 was 26% off, mostly too low, and misses). The 14 free-energy barriers to a layer's decomposition on metals were 51% off, mostly too high, which misses, and is no better than guessing one value for all (rev-vdW-DF2 was 50% off, and misses). The worst was four times too high, in a perfect layer that left its fragments no free site, and 3 more layers gave no value. The 10 chances that a precursor reacts at a collision were 4.2 decades off, too high in 8, which misses, and is no better than guessing one value for all (rev-vdW-DF2 was 4.0 decades off, too high in 8, and misses). About half of those references are our estimates from the dose that saturates a face, whereas the calculation is for its best site. The 12 chances that H₂ or CH₄ reacts at a collision with a metal were 1.6 decades off, too high in 12, which passes (rev-vdW-DF2 was 1.0 decades off, too high in 10, and passes). The 43 full layers' densities were 27% off, which misses. On metals the outcome was right for 42 of 43 molecules that react on heating, and 18 of 27 that leave whole, which misses. Another 5 of its slowest cases hadn't ended. No rate was checked for a precursor of Mo, Ru or Hf, on a native oxide, or for any precursor on a layer.", "In r²SCAN+rVV10, 39 bound states moved by 0.02 eV on average (1% of the binding), and by 0.2 eV at most. The tops of 34 fastest reactions moved by 0.11 eV (11% of the barrier): four were lower by 0.1 to 0.5 eV, and three were higher, the worst by 0.8 and 1.2 eV. Once a slower reaction's top fell by 0.5 eV, which made it the fastest. Both searches share their potentials and their rules for sites, so they can miss the same path.", "Outside the rates, energies are electronic ones, extrapolated to no smearing, with no zero-point, thermal or entropy terms and no spin–orbit coupling. They hold for this slab and coverage, and the slab's size wasn't varied for this case.", "The face is one ideal slab, without steps, defects or impurities other than any that its description names, and it carries one such molecule in each cell.", "These are calculated steps on ideal slabs, and no forecast of whether or where a film grows, even where the methods agree. A rule that we built on such steps called 22 of 50 published cases of selective deposition rightly (44%), where always saying “no selectivity” gets 25."], "doubts": ["This is one patch of 1.2 nm² of one glass, whose sites differ from each other and from other patches'.", "Some of these results are doubtful; see the notes after them."], "binding": {"value": {"quantity": "adsorption energy, which is negative where it binds. With its sign turned it's the barrier to desorption, if none lies in the way of adsorption", "eV": {"r²SCAN+rVV10": -1.4, "HSE06-D3(BJ)": -1.65, "optB88-vdW": -1.52, "rev-vdW-DF2": -1.15, "ωB97M-V": -1.54}, "agreement": "The slab's 5 methods with dispersion agree on the sign, and span 0.50 eV, or 36% of r²SCAN+rVV10's value."}, "relaxed_poses_above_the_lowest_in_r²SCAN+rVV10_eV": "0.00, 0.01, 0.06, 0.15, 1.22, 1.62, 1.69. These are the relaxations' own energies, before any search for a lower magnetic state.", "held_by": "no bond or hydrogen bond, going by distances", "shortest_distances_Å": {"its H to the face's Hf": 2.88}, "states": {"the surface alone": {"bonded_neighbours_Å": {"Hf52": "O43 2.03, O44 2.04, O63 2.07, O61 2.13, O66 2.15, O34 2.16", "Hf71": "O100 2.00, O56 2.04, O80 2.06, O70 2.12, O67 2.20, O61 2.25"}, "bader_charges_e": {"Hf52": 2.75, "Hf71": 2.71}, "gap_eV": {"r²SCAN+rVV10": 4.29, "HSE06-D3(BJ)": 5.31}, "band_edges_from_the_vacuum_eV": {"r²SCAN+rVV10": {"highest_filled": -5.69, "lowest_empty": -1.4}, "HSE06-D3(BJ)": {"highest_filled": -6.39, "lowest_empty": -1.07}}, "dipole_e_Å": 0.45}, "the free molecule": {"bonded_neighbours_Å": {"Mo106": "12 C at 2.27 to 2.28", "H120": "C110 1.09", "H121": "C111 1.08"}, "bader_charges_e": {"Mo106": 1.01, "H120": 0.02, "H121": 0.03}, "homo_lumo_gap_eV": {"r²SCAN+rVV10": 1.87, "HSE06-D3(BJ)": 2.75}}, "the bound molecule": {"bonded_neighbours_Å": {"Hf52": "O43 2.02, O44 2.04, O63 2.08, O61 2.13, O34 2.14, O66 2.16", "Hf71": "O100 2.00, O56 2.04, O80 2.06, O70 2.12, O67 2.20, O61 2.23", "Mo106": "12 C at 2.27 to 2.30", "H120": "C110 1.09", "H121": "C111 1.08"}, "bader_charges_e": {"Hf52": 2.74, "Hf71": 2.71, "Mo106": 0.99, "H120": 0.03, "H121": 0.06, "sum over the atoms from the gas": 0.03}, "gap_eV": {"r²SCAN+rVV10": 1.91, "HSE06-D3(BJ)": 2.77}, "dipole_e_Å": 0.56}}, "vibrations": {"method": "r²SCAN+rVV10, harmonic, with imaginary wavenumbers written as negative", "moving_atoms": "C16H20Mo", "zero_point_energy_less_the_reactants_eV": 0.03, "wavenumbers_per_cm": [3183, 3167, 3161, 3155, 3154, 3142, 3136, 3128, 3127, 3125, 3113, 3098, 3097, 3085, 3052, 3050, 3019, 3015, 3011, 3007, 1542, 1524, 1503, 1497, 1490, 1489, 1483, 1477, 1473, 1469, 1464, 1461, 1430, 1425, 1416, 1401, 1393, 1389, 1337, 1331, 1327, 1323, 1264, 1255, 1214, 1209, 1160, 1155, 1149, 1137, 1092, 1084, 1074, 1068, 1025, 1022, 1018, 1010, 999, 996, 970, 968, 951, 928, 926, 910, 888, 872, 855, 845, 829, 814, 791, 785, 773, 762, 673, 667, 645, 611, 589, 567, 501, 470, 460, 444, 433, 393, 377, 360, 345, 341, 336, 321, 245, 231, 215, 199, 171, 145, 118, 89, 76, 63, 63, 51, 46, 33, 28, 21, 13]}, "positions_Å": "O34 7.73 4.50 11.96; O43 6.85 1.81 12.20; O44 5.78 4.25 13.60; Hf52 7.49 3.13 13.59; O56 6.73 6.89 13.46; O61 8.28 4.72 14.76; O63 8.86 1.73 14.27; O66 6.57 1.87 15.08; O67 7.95 8.76 14.84; O70 5.89 5.32 15.82; Hf71 7.43 6.70 15.37; O80 9.47 6.84 15.62; O100 6.69 7.62 16.99; Mo106 8.51 2.85 19.65; C107 9.84 7.40 19.09; C108 8.99 6.30 19.74; C109 9.24 4.97 19.11; C110 8.42 4.49 18.05; C111 8.69 3.25 17.41; C112 9.80 2.47 17.81; C113 10.63 2.94 18.86; C114 10.35 4.17 19.50; H115 9.66 8.37 19.57; H116 10.90 7.18 19.17; H117 9.59 7.50 18.03; H118 7.93 6.56 19.65; H119 9.21 6.24 20.81; H120 7.55 5.07 17.75; H121 8.04 2.92 16.61; H122 10.01 1.52 17.33; H123 11.47 2.34 19.19; H124 10.98 4.51 20.32; C125 5.96 4.21 23.45; C126 6.81 4.48 22.20; C127 7.24 3.21 21.53; C128 6.40 2.59 20.56; C129 6.78 1.36 19.96; C130 7.99 0.73 20.32; C131 8.82 1.33 21.30; C132 8.44 2.55 21.90; H133 5.66 5.14 23.92; H134 5.06 3.65 23.18; H135 6.52 3.62 24.17; H136 7.70 5.06 22.48; H137 6.24 5.09 21.49; H138 5.46 3.05 20.29; H139 6.14 0.90 19.22; H140 8.29 -0.19 19.84; H141 9.75 0.85 21.58; H142 9.09 3.01 22.64"}, "reactions": [{"sort": "addition of the face's O–H to its PhEt ligand and its Mo", "equation": "O–H* + Mo(PhEt)₂ → O–Mo(PhEt)(PhEt·H)*", "reacting_bonds": {"where_the_path's_search_began": "at an OH bonded to two Hf, with that group's own hydrogen", "bonds_to_form": ["H99–C111", "Mo106–O72"], "bonds_to_break": ["O72–H99"], "bonds_free_to_break_or_stay": ["Mo106–C111"]}, "outcome": "Two saddles were found on the path.", "doubts": ["Some of these results are doubtful; see the notes after them."], "values": [{"quantity": "barrier, from the bound molecule to the highest saddle", "eV": {"r²SCAN+rVV10": 1.63, "HSE06-D3(BJ)": 1.9, "optB88-vdW": 1.51, "rev-vdW-DF2": 1.59, "ωB97M-V": 2.08}, "agreement": "The slab's 5 methods with dispersion span 0.57 eV, or 35% of r²SCAN+rVV10's value."}, {"quantity": "energy of the highest saddle, from the reactants apart", "eV": {"r²SCAN+rVV10": 0.23, "HSE06-D3(BJ)": 0.25, "optB88-vdW": -0.01, "rev-vdW-DF2": 0.43, "ωB97M-V": 0.54}, "agreement": "The slab's 5 methods with dispersion lie on both sides of zero, and span 0.55 eV, or 239% of r²SCAN+rVV10's value."}, {"quantity": "reaction energy with all the products on the surface, from the reactants apart", "eV": {"r²SCAN+rVV10": -0.99, "HSE06-D3(BJ)": -0.98, "optB88-vdW": -1.21, "rev-vdW-DF2": -0.73, "ωB97M-V": -1.01}, "agreement": "The slab's 5 methods with dispersion agree on the sign, and span 0.48 eV, or 48% of r²SCAN+rVV10's value."}], "states": [{"state": "the path's start", "is": "a minimum", "energy_eV": -1.38, "lengths_Å": {"H99–C111": 2.46, "Mo106–O72": 3.65, "O72–H99": 0.98, "Mo106–C111": 2.32}, "bonded_neighbours_Å": {"O72": "H99 0.98, Hf74 2.11, Hf55 2.17", "H99": "O72 0.98", "Mo106": "12 C at 2.26 to 2.32", "C111": "H121 1.08, C112 1.41, C110 1.42, Mo106 2.32"}, "bader_charges_e": {"O72": -1.33, "H99": 0.58, "Mo106": 0.97, "C111": -0.12, "sum over the atoms from the gas": 0.07}, "gap_eV": {"r²SCAN+rVV10": 1.99, "HSE06-D3(BJ)": 2.85}, "dipole_e_Å": 0.62}, {"state": "saddle 1", "is": "a saddle", "energy_eV": 0.04, "lengths_Å": {"H99–C111": 2.08, "Mo106–O72": 2.85, "O72–H99": 0.98, "Mo106–C111": 2.93}, "angles_deg": {"O72–H99–C111": 156, "Mo106–C111–H99": 65, "H99–O72–Mo106": 76, "C111–Mo106–O72": 63}, "imaginary_wavenumber_per_cm": 105, "bonded_neighbours_Å": {"O72": "H99 0.98, Hf74 2.15, Hf55 2.24", "H99": "O72 0.98", "Mo106": "10 C at 2.20 to 2.47", "C111": "H121 1.09, C110 1.37, C112 1.43"}, "bader_charges_e": {"O72": -1.34, "H99": 0.59, "Mo106": 1.1, "C111": -0.08, "sum over the atoms from the gas": 0.06}, "gap_eV": {"r²SCAN+rVV10": 1.52, "HSE06-D3(BJ)": 2.33}, "dipole_e_Å": 0.43, "other_bonds_since_the_reactants": "Mo106–C110 parted"}, {"state": "intermediate 1", "is": "a minimum", "energy_eV": -0.15, "lengths_Å": {"H99–C111": 2.01, "Mo106–O72": 2.33, "O72–H99": 0.99, "Mo106–C111": 3.14}, "other_bonds_since_the_reactants": "Mo106–C110 parted"}, {"state": "saddle 2", "is": "a saddle", "energy_eV": 0.23, "lengths_Å": {"H99–C111": 1.4, "Mo106–O72": 2.22, "O72–H99": 1.23, "Mo106–C111": 3.09}, "angles_deg": {"O72–H99–C111": 152, "Mo106–C111–H99": 58, "H99–O72–Mo106": 95, "C111–Mo106–O72": 55}, "imaginary_wavenumber_per_cm": 1255, "bonded_neighbours_Å": {"O72": "H99 1.23, Hf74 2.16, Hf55 2.29, Mo106 2.22", "H99": "O72 1.23, C111 1.40", "Mo106": "10 C at 2.22 to 2.64, O72 2.22", "C111": "H121 1.09, H99 1.40, C110 1.41, C112 1.47"}, "bader_charges_e": {"O72": -1.3, "H99": 0.41, "Mo106": 1.24, "C111": -0.13, "sum over the atoms from the gas": 0.22}, "gap_eV": {"r²SCAN+rVV10": 1.82, "HSE06-D3(BJ)": 2.65}, "dipole_e_Å": 0.51, "other_bonds_since_the_reactants": "Mo106–C110 parted"}, {"state": "the path's end", "is": "a minimum", "energy_eV": -0.99, "lengths_Å": {"H99–C111": 1.09, "Mo106–O72": 2.17, "O72–H99": 2.54, "Mo106–C111": 2.92}, "bonded_neighbours_Å": {"O72": "Hf74 2.07, Hf55 2.14, Mo106 2.17", "H99": "C111 1.09", "Mo106": "O72 2.17, 11 C at 2.26 to 2.41", "C111": "H99 1.09, H121 1.11, C112 1.50, C110 1.51"}, "bader_charges_e": {"O72": -1.31, "H99": 0.03, "Mo106": 1.38, "C111": 0.08, "sum over the atoms from the gas": 0.71}, "gap_eV": {"r²SCAN+rVV10": 2.44, "HSE06-D3(BJ)": 3.27}, "dipole_e_Å": 1.04}], "vibrations_at_its_top": {"method": "r²SCAN+rVV10, harmonic, with imaginary wavenumbers written as negative", "moving_atoms": "C16H21MoO", "zero_point_energy_less_the_reactants_eV": -0.09, "wavenumbers_per_cm": [3187, 3172, 3166, 3162, 3158, 3146, 3142, 3140, 3129, 3113, 3093, 3092, 3090, 3083, 3064, 3044, 3024, 3013, 3006, 3003, 1583, 1527, 1497, 1493, 1488, 1486, 1482, 1479, 1474, 1471, 1464, 1460, 1433, 1427, 1409, 1393, 1392, 1391, 1368, 1339, 1327, 1319, 1313, 1272, 1250, 1228, 1216, 1197, 1162, 1149, 1143, 1124, 1094, 1077, 1073, 1069, 1032, 1026, 1010, 1000, 993, 972, 971, 966, 957, 935, 929, 919, 887, 871, 852, 840, 802, 798, 794, 787, 768, 750, 689, 651, 647, 625, 584, 567, 539, 500, 491, 479, 444, 433, 418, 407, 395, 383, 367, 361, 327, 280, 236, 219, 206, 197, 186, 176, 160, 129, 113, 102, 94, 77, 67, 60, 50, 46, 40, 21, -1262]}, "positions_Å": {"saddle 2": "Hf55 4.21 4.64 16.82; O72 5.07 2.74 17.77; Hf74 4.97 1.32 16.15; H99 4.19 2.39 18.56; Mo106 6.74 2.48 19.20; C107 5.96 -2.06 20.91; C108 6.06 -1.11 19.72; C109 5.55 0.27 20.03; C110 4.25 0.63 19.69; C111 3.76 1.95 19.82; C112 4.65 2.84 20.57; C113 5.75 2.37 21.29; C114 6.31 1.12 20.93; H115 6.30 -3.06 20.63; H116 6.57 -1.72 21.75; H117 4.93 -2.15 21.26; H118 5.47 -1.52 18.89; H119 7.09 -1.06 19.36; H120 3.63 -0.13 19.22; H121 2.69 2.13 19.83; H122 4.32 3.86 20.73; H123 6.22 2.97 22.06; H124 7.11 0.68 21.51; C125 10.95 0.36 18.53; C126 9.45 0.30 18.84; C127 8.84 1.66 18.94; C128 8.49 2.39 17.76; C129 8.06 3.73 17.84; C130 7.87 4.38 19.09; C131 8.28 3.68 20.26; C132 8.83 2.38 20.16; H133 11.37 -0.64 18.43; H134 11.13 0.89 17.59; H135 11.49 0.89 19.32; H136 9.29 -0.24 19.78; H137 8.94 -0.28 18.06; H138 8.64 1.96 16.78; H139 7.69 4.19 16.93; H140 7.56 5.41 19.14; H141 8.20 4.16 21.23; H142 9.08 1.85 21.07", "the path's end": "Hf55 4.22 4.61 16.81; O72 5.21 2.87 17.57; Hf74 4.98 1.36 16.17; H99 3.22 1.74 18.68; Mo106 6.44 2.42 19.29; C107 6.03 -2.06 20.84; C108 6.77 -0.85 20.27; C109 5.90 0.38 20.29; C110 4.91 0.57 19.33; C111 3.71 1.44 19.61; C112 4.26 2.67 20.27; C113 5.24 2.55 21.25; C114 6.06 1.39 21.28; H115 6.67 -2.94 20.83; H116 5.71 -1.88 21.87; H117 5.14 -2.29 20.25; H118 7.07 -1.06 19.24; H119 7.68 -0.66 20.84; H120 4.85 -0.19 18.55; H121 2.94 0.93 20.22; H122 3.74 3.61 20.16; H123 5.46 3.37 21.93; H124 6.82 1.27 22.04; C125 10.92 0.77 18.30; C126 9.46 0.49 18.68; C127 8.70 1.76 18.90; C128 8.28 2.57 17.82; C129 7.77 3.87 18.04; C130 7.61 4.42 19.32; C131 8.00 3.60 20.42; C132 8.58 2.33 20.19; H133 11.43 -0.17 18.10; H134 10.98 1.38 17.40; H135 11.43 1.31 19.11; H136 9.42 -0.12 19.58; H137 8.98 -0.09 17.88; H138 8.37 2.23 16.80; H139 7.37 4.39 17.18; H140 7.28 5.44 19.46; H141 7.89 3.98 21.43; H142 8.86 1.72 21.04"}, "notes_on_the_results": {"doubts": ["In saddle 2 the molecule comes within 2.6 Å of its periodic image, so the values are those of a crowded layer."]}}, {"sort": "loss of its PhEt to the gas", "equation": "Mo(PhEt)₂ → Mo(PhEt)* + PhEt", "outcome": "All the structures that it had calculated, on any proposed path, were then linked to their near neighbours. The top that is given is the highest structure on the lowest such chain from the whole molecule to a product of this sort, perhaps at another site. That product is the one given on the surface. The products apart are the first search's, at the same site. Any doubts or notes on a saddle or a path are the first search's.", "doubts": ["Its top is the highest structure on the lowest way through all that DFT's search calculated, and may be no true saddle.", "Some of these results are doubtful; see the notes after them."], "values": [{"quantity": "barrier, from the bound molecule to the approximate top", "eV": {"r²SCAN+rVV10": 2.14, "HSE06-D3(BJ)": 2.17, "optB88-vdW": 2.08, "rev-vdW-DF2": 2.25}, "agreement": "The slab's 4 methods with dispersion span 0.17 eV, or 8% of r²SCAN+rVV10's value."}, {"quantity": "energy of the approximate top, from the reactants apart", "eV": {"r²SCAN+rVV10": 0.74, "HSE06-D3(BJ)": 0.52, "optB88-vdW": 0.56, "rev-vdW-DF2": 1.09}, "agreement": "The slab's 4 methods with dispersion agree on the sign, and span 0.57 eV, or 77% of r²SCAN+rVV10's value."}, {"quantity": "reaction energy with all the products on the surface, from the reactants apart", "eV": {"r²SCAN+rVV10": -0.11, "HSE06-D3(BJ)": -0.42, "optB88-vdW": -0.31, "rev-vdW-DF2": 0.21}, "agreement": "The slab's 4 methods with dispersion disagree on the sign, and span 0.63 eV, or 573% of r²SCAN+rVV10's value."}, {"quantity": "reaction energy with the by-product in the gas, from the reactants apart", "eV": {"r²SCAN+rVV10": 0.69, "HSE06-D3(BJ)": 0.49, "optB88-vdW": 0.56, "rev-vdW-DF2": 0.83}, "agreement": "The slab's 4 methods with dispersion agree on the sign, and span 0.34 eV, or 49% of r²SCAN+rVV10's value."}, {"quantity": "desorption energy of the by-product, which includes the surface's relaxation afterwards, with no barrier searched for", "eV": {"r²SCAN+rVV10": 0.8, "HSE06-D3(BJ)": 0.91, "optB88-vdW": 0.86, "rev-vdW-DF2": 0.61}, "agreement": "The slab's 4 methods with dispersion agree on the sign, and span 0.30 eV, or 38% of r²SCAN+rVV10's value."}], "notes": ["Where two minima follow each other on the path, the saddle between them wasn't located. They can differ in conformation or in bonding.", "HSE06-D3(BJ)'s values are less sure, since the program warned of saddle 1 (unconfirmed state).", "ωB97M-V's values are less sure, since the program warned of the products together on the surface (unconfirmed state)."], "states": [{"state": "the approximate top", "lengths_Å": {"Mo106–O97": 2.92, "Mo106–C127": 2.85, "Mo106–C128": 3.48, "Mo106–C129": 3.69, "Mo106–C130": 3.24, "Mo106–C131": 2.53, "Mo106–C132": 2.34}, "bonded_neighbours_Å": {"O97": "H98 0.96, Hf55 2.15, Hf79 2.20", "Mo106": "8 C at 2.21 to 2.53, O78 2.41", "C127": "C128 1.39, C132 1.42, C126 1.50", "C128": "H138 1.08, C127 1.39, C129 1.39", "C129": "H139 1.08, C130 1.39, C128 1.39", "C130": "H140 1.08, C129 1.39, C131 1.40", "C131": "H141 1.08, C130 1.40, C132 1.42, Mo106 2.53", "C132": "H142 1.08, C127 1.42, C131 1.42, Mo106 2.34"}, "bader_charges_e": {"O97": -1.32, "Mo106": 1.11, "C127": -0.06, "C128": -0.03, "C129": -0.06, "C130": -0.01, "C131": -0.11, "C132": -0.11}, "gap_eV": {"r²SCAN+rVV10": 1.48, "HSE06-D3(BJ)": 2.32}, "dipole_e_Å": 0.4}, {"state": "the surface after the step", "is": "a minimum", "lengths_Å": {"Mo106–O97": 2.24}, "bonded_neighbours_Å": {"O97": "H98 0.96, Mo106 2.24, Hf55 2.25, Hf79 2.26", "Mo106": "O78 2.10, O97 2.24, C132 2.20, C131 2.23, C130 2.23, C128 2.23, C127 2.23, C129 2.24"}, "bader_charges_e": {"O97": -1.3, "Mo106": 0.96}, "gap_eV": {"r²SCAN+rVV10": 1.46, "HSE06-D3(BJ)": 2.31}, "band_edges_from_the_vacuum_eV": {"r²SCAN+rVV10": {"highest_filled": -3.26, "lowest_empty": -1.81}, "HSE06-D3(BJ)": {"highest_filled": -3.7, "lowest_empty": -1.39}}, "dipole_e_Å": 0.29, "other_bonds_since_the_reactants": "O78–Mo106 formed"}, {"state": "the products together on the surface", "bonded_neighbours_Å": {"O97": "H98 0.97, Hf55 2.24, Hf79 2.27, Mo106 2.24", "Mo106": "O78 2.12, O97 2.24, C111 2.21, C109 2.21, C110 2.22, C114 2.23, C113 2.25, C112 2.27", "C127": "C128 1.39, C132 1.40, C126 1.51", "C128": "H138 1.08, C127 1.39, C129 1.40", "C129": "H139 1.09, C130 1.39, C128 1.40", "C130": "H140 1.08, C129 1.39, C131 1.39", "C131": "H141 1.09, C132 1.38, C130 1.39", "C132": "H142 1.08, C131 1.38, C127 1.40"}, "bader_charges_e": {"O97": -1.3, "Mo106": 0.97, "C127": -0.03, "C128": -0.06, "C129": -0.05, "C130": -0.02, "C131": -0.02, "C132": -0.05}, "gap_eV": {"r²SCAN+rVV10": 1.44, "HSE06-D3(BJ)": 2.29}, "dipole_e_Å": 0.44}], "notes_on_the_results": {"doubts": ["Mo106–C109 parted between intermediate 6 and intermediate 7, where no saddle was located, so the saddles given are those of other parts of the step.", "In saddle 5 the molecule comes within 2.9 Å of its periodic image, so the values are those of a crowded layer.", "The single point of saddle 5, whose energy is the one used, lies 0.07 eV below the run that made its structure, so the two are probably in different electronic states.", "The single point of intermediate 6 has a force of 0.12 eV/Å, where the run that made its structure had 0.02."]}}], "rates": {"about": "Rates are by transition-state theory, from each named method's energies on r²SCAN+rVV10's structures, with a value for each temperature. The spread is the range of the methods' logarithms. rev-vdW-DF2 and optB88-vdW are close kin, so their agreement shows little. Gases are ideal, with their translation, rigid rotation, symmetry number and spin. Calculated vibrations are r²SCAN+rVV10's harmonic ones, of the whole molecule and of the surface's light atoms that it engages. A small imaginary one counts as real, and any under 50 cm⁻¹ is raised to that. Estimated vibrations come from a rule of ours, which turns a gas's rigid motions into soft vibrations and is fitted to calculated ones, so their prefactors are only typical ones. On 919 calculated states, most of them outside that fit, it misses the free energy's thermal part by 12% on average (about 13-fold in a rate at 280 °C), and by far more with bulky ligands, so it's shifted to match a like calculated state where there is one. Every site is taken to cover 0.2 nm², to match the calculated one, to ignore its neighbours and to trap each molecule that strikes it while it's empty. Desorption follows from that by detailed balance. “At once” marks a constant over kT/h, about 10¹³ s⁻¹, where this theory fails and no spread is given. A reaction's rate is how fast an unreacted site is converted for good, if that were its only reaction. A product can fall back until its by-product leaves, or until a further step uses it up, which is assumed to take a second. Only the time that a site spends unreacted is counted, so a rate can exceed that step's. The rate includes the wait for a molecule, so it can't exceed the collisions, and methods that all reach that limit may still differ on the barrier. Tunnelling, other conformers and a weakly bound molecule's free gliding are left out, so the spread isn't the whole error. These are single steps on an ideal face, and not rates of growth.", "celsius": [150, 250, 350, 450], "gas_pressure_Pa": 10, "log10_collisions_with_a_site_per_second": [4.2, 4.1, 4.1, 4.0], "the_whole_molecule": {"vibrations": "calculated", "entropy_of_adsorption_J_per_mol_K_at_250_C_and_1_bar": -190, "desorption": {"log10_prefactor_per_second_at_250_C": 17.8, "log10_rate_constant_per_second": {"r²SCAN+rVV10": [2.6, 5.5, 7.5, 8.9], "rev-vdW-DF2": [5.5, 7.9, 9.5, 10.6], "optB88-vdW": [1.1, 4.3, 6.5, 8.0], "HSE06-D3(BJ)": [-0.5, 3.1, 5.4, 7.1], "ωB97M-V": [0.9, 4.1, 6.3, 7.9], "spread": [6.0, 4.8, 4.1, 3.5]}}, "log10_share_of_sites_taken_if_it_did_not_react": {"r²SCAN+rVV10": [0.0, -1.4, -3.4, -4.8], "rev-vdW-DF2": [-1.3, -3.7, -5.4, -6.5], "optB88-vdW": [0.0, -0.4, -2.4, -4.0], "HSE06-D3(BJ)": [0.0, 0.0, -1.3, -3.0], "ωB97M-V": [0.0, -0.3, -2.2, -3.8], "spread": [1.3, 3.7, 4.1, 3.5]}}, "reactions": [{"equation": "O–H* + Mo(PhEt)₂ → O–Mo(PhEt)(PhEt·H)*", "note": "By r²SCAN+rVV10 at 150 °C its product mostly falls back, so its rate rests on the assumed further step, and would be higher if that is quicker.", "vibrations": "calculated", "over_its_transition_state_from_the_bound_molecule": {"log10_prefactor_per_second_at_250_C": 11.9, "log10_rate_constant_per_second": {"r²SCAN+rVV10": [-6.0, -2.6, -0.3, 1.4], "rev-vdW-DF2": [-5.4, -2.1, 0.1, 1.8], "optB88-vdW": [-4.6, -1.4, 0.7, 2.3], "HSE06-D3(BJ)": [-9.2, -5.2, -2.4, -0.4], "ωB97M-V": [-11.3, -6.9, -3.8, -1.7], "spread": [6.7, 5.5, 4.5, 4.0]}}, "log10_reverse_rate_constant_per_second": {"r²SCAN+rVV10": [0.9, 3.3, 5.0, 6.2], "rev-vdW-DF2": [1.7, 4.0, 5.6, 6.7], "optB88-vdW": [1.2, 3.6, 5.2, 6.4], "HSE06-D3(BJ)": [0.8, 3.3, 5.0, 6.2], "ωB97M-V": [-3.0, 0.2, 2.4, 4.0], "spread": [4.7, 3.8, 3.2, 2.7]}, "log10_rate_of_first_reaching_its_product_per_site_per_second": {"r²SCAN+rVV10": [-6.0, -4.0, -3.6, -3.4], "rev-vdW-DF2": [-6.8, -5.9, -5.2, -4.8], "optB88-vdW": [-4.6, -1.8, -1.7, -1.7], "HSE06-D3(BJ)": [-9.2, -5.2, -3.8, -3.5], "ωB97M-V": [-11.3, -7.2, -6.1, -5.5], "spread": [6.7, 5.4, 4.4, 3.8]}, "log10_rate_per_site_per_second_if_it_were_the_only_reaction": {"r²SCAN+rVV10": [-6.9, -7.3, -8.6, -9.6], "rev-vdW-DF2": [-8.5, -9.9, -10.8, -11.5], "optB88-vdW": [-5.8, -5.4, -6.9, -8.1], "HSE06-D3(BJ)": [-10.1, -8.5, -8.8, -9.7], "ωB97M-V": [-11.3, -7.6, -8.5, -9.5], "spread": [5.5, 4.5, 3.9, 3.4]}}, {"equation": "Mo(PhEt)₂ → Mo(PhEt)* + PhEt", "note": "An approximate top stands in for its transition state, so its rate is rough.", "vibrations": "calculated and estimated", "over_its_transition_state_from_the_bound_molecule": {"log10_prefactor_per_second_at_250_C": 11.9, "log10_rate_constant_per_second": {"r²SCAN+rVV10": [-12.7, -8.0, -4.8, -2.5], "rev-vdW-DF2": [-14.0, -9.0, -5.7, -3.2], "optB88-vdW": [-11.9, -7.4, -4.3, -2.0], "HSE06-D3(BJ)": [-13.0, -8.3, -5.0, -2.7], "spread": [2.1, 1.6, 1.4, 1.2]}}, "log10_reverse_rate_constant_per_second": {"r²SCAN+rVV10": [2.7, 4.4, 5.6, 6.4], "rev-vdW-DF2": [2.4, 4.1, 5.3, 6.2], "optB88-vdW": [2.6, 4.3, 5.5, 6.4], "HSE06-D3(BJ)": [1.7, 3.6, 4.9, 5.8], "spread": [1.0, 0.8, 0.7, 0.6]}, "desorption_of_its_by_product": {"log10_rate_constant_per_second": {"rev-vdW-DF2": [9.4, 10.5, 11.2, 11.7], "optB88-vdW": [6.4, 8.1, 9.2, 10.0], "HSE06-D3(BJ)": [5.9, 7.6, 8.8, 9.6]}}, "log10_chance_that_a_colliding_molecule_reacts_before_it_leaves": {"r²SCAN+rVV10": [-15.2, -13.5, -12.3, -11.3], "rev-vdW-DF2": [-19.5, -16.9, -15.1, -13.8], "optB88-vdW": [-13.1, -11.7, -10.8, -10.1], "HSE06-D3(BJ)": [-12.6, -11.3, -10.4, -9.8], "spread": [6.9, 5.6, 4.7, 4.0]}, "log10_rate_per_site_per_second_if_it_were_the_only_reaction": {"r²SCAN+rVV10": [-12.7, -9.4, -8.2, -7.3], "rev-vdW-DF2": [-15.3, -12.8, -11.0, -9.8], "optB88-vdW": [-11.9, -7.8, -6.7, -6.0], "HSE06-D3(BJ)": [-13.0, -8.3, -6.4, -5.7], "spread": [3.4, 5.0, 4.6, 4.1]}}]}, "notes_on_the_results": {"doubts": ["The bound molecule comes within 2.8 Å of its periodic image, so its energy includes that contact."]}, "run_times": ["placing of the adsorbate's starts, by geometry alone: 7 s on 4 vCPUs (Intel Xeon).", "relaxations with a learned potential, and not DFT, 2 runs (142 atoms): 2 to 39 s each on one shared H100.", "anneals by molecular dynamics, and relaxations with a learned potential, and not DFT, 5 runs (124 to 142 atoms): 13 to 61 s each on one shared H100.", "search for poses with the learned potential PET-MAD-S 1.6.0 and D3 (142 atoms): 1,024 s on 16 vCPUs (AMD EPYC).", "r²SCAN+rVV10 relaxation, with the learned potential PET-MAD choosing the steps, 20 runs (105 to 142 atoms): 51 to 820 s each on 16 vCPUs (AMD EPYC, Intel Xeon).", "r²SCAN+rVV10 single point, with a search for lower electronic states, 43 runs (105 to 142 atoms): 91 to 1,881 s each on 16 vCPUs (AMD EPYC, Intel Xeon).", "r²SCAN+rVV10 relaxation of a molecule in the DFT code, with the learned potential PET-MAD choosing the steps, 2 runs (37 atoms): 103 to 442 s each on 16 vCPUs (AMD EPYC).", "r²SCAN+rVV10 single point of a molecule in the DFT code, with a search for lower electronic states (37 atoms): 60 s on 16 vCPUs (AMD EPYC).", "search for the step's paths with the learned potential PET-MAD and D3(BJ), 2 runs (142 atoms): 8,823 to 11,098 s each on 16 vCPUs (AMD EPYC).", "first guesses at the step's saddles with the learned potential PET-MAD and D3(BJ), 2 runs (142 atoms): 639 to 824 s each on 16 vCPUs (Intel Xeon).", "searches for saddles and their ends with a learned potential, and not DFT, 6 runs (142 atoms): 24 to 781 s each on one shared H100.", "turning groups about their bonds, with no energies, 2 runs: 5 s each on 4 vCPUs (AMD EPYC).", "checks of the proposed structures with the learned potential PET-MAD and D3(BJ), 2 runs (142 atoms): 849 to 1,259 s each on 8 vCPUs (AMD EPYC).", "r²SCAN+rVV10 search for saddles and their ends in the DFT code, with the learned potential PET-MAD choosing the steps, 6 runs (142 atoms): 1,389 to 14,988 s each on 16 vCPUs (AMD EPYC, Intel Xeon).", "r²SCAN+rVV10 search for saddles and their ends in the DFT code, with the learned potential PET-MAD choosing the steps, 3 runs (142 atoms): 1,087 to 23,074 s each on 32 vCPUs (AMD EPYC, Intel Xeon).", "r²SCAN+rVV10 relaxation of a molecule in the DFT code, with the learned potential PET-MAD choosing the steps, 2 runs (18 atoms): 35 to 114 s each on 8 vCPUs (AMD EPYC, Intel Xeon).", "r²SCAN+rVV10 single point of a molecule in the DFT code, with a search for lower electronic states, 2 runs (18 atoms): 42 to 166 s each on 8 vCPUs (AMD EPYC, Intel Xeon).", "rev-vdW-DF2 single point of a molecule in the DFT code, with a search for lower electronic states (37 atoms): 53 s on 16 vCPUs (AMD EPYC).", "optB88-vdW single point of a molecule in the DFT code, with a search for lower electronic states (37 atoms): 33 s on 16 vCPUs (AMD EPYC).", "HSE06-D3(BJ) single point of a molecule in the DFT code, with a search for lower electronic states (37 atoms): 13 s on one H200.", "rev-vdW-DF2 single point of a molecule in the DFT code, with a search for lower electronic states, 2 runs (18 atoms): 27 to 44 s each on 8 vCPUs (AMD EPYC, Intel Xeon).", "optB88-vdW single point of a molecule in the DFT code, with a search for lower electronic states, 2 runs (18 atoms): 25 to 48 s each on 8 vCPUs (AMD EPYC, Intel Xeon).", "HSE06-D3(BJ) single point of a molecule in the DFT code, with a search for lower electronic states, 2 runs (18 atoms): 27 to 45 s each on 16 vCPUs (Intel Xeon).", "rev-vdW-DF2 single point, with a search for lower electronic states, 6 runs (105 to 142 atoms): 53 to 254 s each on 16 vCPUs (AMD EPYC, Intel Xeon).", "optB88-vdW single point, with a search for lower electronic states, 6 runs (105 to 142 atoms): 46 to 222 s each on 16 vCPUs (AMD EPYC, Intel Xeon).", "HSE06-D3(BJ) single point, with a search for lower electronic states (105 atoms): 24 s on one H200.", "rev-vdW-DF2 single points on 9 structures in the DFT code, with a search for lower electronic states (142 atoms): 2,638 s on 16 vCPUs (Intel Xeon).", "optB88-vdW single points on 9 structures in the DFT code, with a search for lower electronic states (142 atoms): 1,055 s on 16 vCPUs (AMD EPYC).", "HSE06-D3(BJ) single points on 9 structures in the DFT code, with a search for lower electronic states (142 atoms): 8,907 s on 16 vCPUs (AMD EPYC).", "ωB97M-V single point of a molecule in the DFT code, with a search for lower electronic states (37 atoms): 24 s on one H200.", "ωB97M-V single point, with a search for lower electronic states (105 atoms): 50 s on one H200.", "rev-vdW-DF2 single points on 4 structures in the DFT code, with a search for lower electronic states, 2 runs (142 atoms): 266 to 394 s each on 16 vCPUs (AMD EPYC, Intel Xeon).", "optB88-vdW single points on 4 structures in the DFT code, with a search for lower electronic states, 2 runs (142 atoms): 245 to 772 s each on 16 vCPUs (AMD EPYC, Intel Xeon).", "HSE06-D3(BJ) single points on 4 structures in the DFT code, with a search for lower electronic states (142 atoms): 104 s on one H100.", "ωB97M-V single points on 4 structures in the DFT code, with a search for lower electronic states (142 atoms): 290 s on one H100.", "search for the lowest product with the learned potential PET-MAD and D3(BJ) (142 atoms): 598 s on 16 vCPUs (AMD EPYC).", "r²SCAN+rVV10 search near a path's top in the DFT code, with the learned potential PET-MAD choosing the steps (142 atoms): 906 s on 16 vCPUs (Intel Xeon).", "HSE06-D3(BJ) single point, with a search for lower electronic states, 5 runs (124 to 142 atoms): 659 to 4,038 s each on 16 vCPUs (AMD EPYC, Intel Xeon).", "ωB97M-V single point, with a search for lower electronic states, 5 runs (124 to 142 atoms): 3,662 to 19,713 s each on 16 vCPUs (AMD EPYC, Intel Xeon).", "ωB97M-V single point of a molecule in the DFT code, with a search for lower electronic states (18 atoms): 86 s on 16 vCPUs (AMD EPYC).", "HSE06-D3(BJ) single points on 4 structures in the DFT code, with a search for lower electronic states (142 atoms): 2,565 s on 16 vCPUs (AMD EPYC).", "ωB97M-V single points on 4 structures in the DFT code, with a search for lower electronic states (142 atoms): 10,546 s on 16 vCPUs (AMD EPYC).", "r²SCAN+rVV10 force constants by finite differences in the DFT code, 15 runs (37 to 142 atoms): 214 to 4,519 s each on 16 vCPUs (AMD EPYC, Intel Xeon)."]}